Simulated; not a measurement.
{"formula": "KCmS2", "space_group": "R-3m", "property": "refractive index and optical absorption", "method": {"name": "r²SCAN+rVV10 by independent particles, moved to HSE06's gap, without excitons, local fields, phonons or spin–orbit coupling", "program": "dft", "known_error": "We have no test on magnets, and in our tests on 54 other crystals with direct gaps over 1.2 eV, it missed the refractive index measured below the gap by 3% on average."}, "notes": ["Spin–orbit coupling, which is left out, narrows the band gap by an estimated 0.15 eV, and may move the onsets by as much.", "The onsets share the error of HSE06's gap. We have no test on such magnets, and in our tests on four magnetic dioxides of actinides HSE06 missed the measured gap by 0.3 eV on average.", "The remaining notes are on the crystal's structure and ground state.", "Nearly all the compounds of Cm from which the hull is built are copies of like elements' compounds, so a missing competing phase is likelier than usual.", "A non-collinear magnetic order, of which none was calculated, may be lower.", "The gap in r²SCAN+rVV10 is typically 20 to 30% too narrow, by our tests.", "With spin–orbit coupling a gap in r²SCAN+rVV10 is usually too narrow, so it needn't be nearer the real one than the gap without.", "r²SCAN+rVV10 can choose the wrong magnetic order, or give one to a crystal that really has none."], "caution": "Some of these results are doubtful; see the notes after them.", "values": {"refractive_index_at_long_wavelengths": 2.24, "electronic_permittivity": 5.0, "refractive_index_at_589_nm": 2.36, "refractive_index_at_589_nm_by_polarisation": {"across c": 2.42, "along c": 2.23}, "birefringence_at_long_wavelengths": 0.155, "birefringence_at_589_nm": 0.21, "abbe_number": 12, "onset_of_direct_absorption_at_1_per_μm_eV": 3.14, "onset_above_band_gap_eV": 0.05, "onset_of_direct_absorption_at_10_per_μm_eV": 3.55, "direct_absorption_at_589_nm_per_μm": 0, "efficiency_of_an_ideal_solar_cell_0.5_μm_thick_by_direct_absorption_percent": 3.2}, "structure": {"cell": {"a": 4.11, "c": 21.824}, "sites": [["K", "3a", 0, 0, 0], ["Cm", "3b", 0, 0, 0.5], ["S", "6c", 0, 0, 0.236]], "relaxed_in": "r²SCAN+rVV10", "starting_structure": "a calculated one, made by putting other elements into a structure from the Materials Project or the Crystallography Open Database, with its cell estimated from like compounds, by learned potentials and a fit to DFT's volumes"}, "ground_state": {"method": "r²SCAN+rVV10", "program": "dft", "energy_above_hull_meV_per_atom": 0, "magnetic_order": "antiferromagnetic"}, "notes_on_the_results": {"notes": ["Every transition is moved up by 0.65 eV, which makes the least direct gap 3.09 eV, as in HSE06. That is also its band gap.", "The transition across r²SCAN+rVV10's least direct gap is allowed: its Kane energy 2|p|²/m is 1.05 eV, as a mean over polarisations (1.6 across c and 0.00 along c).", "Some polarisation reaches 1 per μm at 3.09 eV, and at 3.71 eV all of them do, a spread of 0.61 eV. By axis, it is first reached at 3.12 eV across c and 3.25 eV along c.", "Up to 10 eV, the mean ε₂, smoothed by 0.1 eV, has peaks of 5.8 at 4.2 eV, 5.6 at 4.9 eV and 6.4 at 7.7 eV.", "Sunlight (AM1.5G) offers 1.4 mA/cm² above the band gap of 3.09 eV, of which a film 500 nm thick on a mirror, with no reflection at its front, absorbs 1.2. With only the radiative loss of a perfect absorber with that gap, a film's efficiency would be 3.2%.", "In a magnet one shift for all transitions is crude, and those within an ion's own shell, which colour many such crystals, are missing. If p, d or f levels of Cm form a band edge, spin–orbit coupling mixes them, which can shrink the spread between polarisations. r²SCAN+rVV10 misplaces the f levels of Cm, so the transitions from or to them are unreliable.", "The order of its spins splits polarisations that the given structure makes alike, so the spread of the onsets is unsure, and the birefringence may owe something to that order."]}, "run_times": {"this_property": ["HSE06 single point with band energies (8 atoms, 45 k-points, bands at 8 k-points, spin-polarised): 2.3 min on 16 vCPUs (AMD EPYC).", "r²SCAN+rVV10 single point with independent-particle optics, 2 runs (8 atoms, 196 k-points, spin-polarised): 16 s (1 k-point for the optics, 39 empty bands) and 2.8 min (63 empty bands, k·p interpolation between the k-points) on 16 vCPUs (AMD EPYC).", "Together these used 85 vCPU-minutes."]}}